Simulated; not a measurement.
{"series": "H₂ splitting across the bonds of organosilicate glass (SiCOH) with one methyl group to each Si", "what_changes": "the bond", "about": "These values are gathered from the members' own records, and the series may have further members that aren't given here. A pair of members is compared in the methods that have both. The methods disagree on it if two put it in opposite orders, each by more than any stated margin, and it's otherwise too close to tell if one is within that margin. Signs are counted likewise. A percentage is null where the mean size is within the margin. Agreement between methods doesn't show that they're right.", "quantities": [{"quantity": "the lowest top over the free gas, in eV", "methods_and_checks": ["Plane-wave PAW DFT in VASP 6.6.1, at Γ, in periodic amorphous cells with no surface, which a learned potential quenched or annealed and DFT relaxed. The learned potential PET-MAD searched the bonds, and r²SCAN+rVV10 repeated a few. The other methods are single points at its structures. A molecule H–Y splits across a bond M–X, to give M–Y and X–H. It reacts, with no second one to help it, and energies have no zero-point term. A top is a path's highest saddle, and its barrier counts from the lowest minimum found before it, inside the film. A lowest value is among the few bonds that DFT repeated, and a typical one is a mean over about three near the potential's median. Energies over the free gas include the strain of making room in a cell of fixed volume, which a surface would spare, and which can outweigh the bonds' own energies in a dense film or for a large molecule. At a metal, Y usually ends among several cations, of which M is only one and needn't be the nearest, so a film's different bonds can give much the same products. In a silicate X may have no second Si, so that the reaction there cuts no bridge between two Si. These reactions missed our thin check against measurements: the lowest energies of reaction were about 1.1 eV (530%) too low, the measured ones lay between our lowest and typical ones, and one of three orders was wrong. In small molecules all four functionals put such tops about 0.2 eV (15%) under CCSD(T)'s, so their agreement doesn't bound the error. A typical value is also unsure by about 0.2 eV (11 to 27%), from the choice of bonds. In films with a metal, a harder search moved values by up to 0.4 eV (about half their size), and a large molecule's typical ones by far more."], "members": [{"member": "Si–CH₃", "r²SCAN+rVV10": 2.77, "r²SCAN": 2.86, "rev-vdW-DF2": 2.75, "PBE0-D3(BJ)": 2.81}, {"member": "Si–O", "r²SCAN+rVV10": 2.45, "r²SCAN": 2.53, "rev-vdW-DF2": 2.35, "PBE0-D3(BJ)": 2.39}], "agreement": {"margin": 0.1, "all methods": {"on_each_member's_sign": {"agree": 2, "disagree": 0}, "on_each_pair's_order": {"agree": 1, "disagree": 0}}, "r²SCAN against r²SCAN+rVV10": {"on_each_member's_sign": {"agree": 2, "disagree": 0}, "on_each_pair's_order": {"agree": 1, "disagree": 0}, "mean_difference": 0.085, "mean_absolute_difference_as_percent_of_the_mean_size": 3.3, "mean_absolute_difference_in_changes_between_members_as_percent_of_their_mean_size": 3.1}, "rev-vdW-DF2 against r²SCAN+rVV10": {"on_each_member's_sign": {"agree": 2, "disagree": 0}, "on_each_pair's_order": {"agree": 1, "disagree": 0}, "mean_difference": -0.06, "mean_absolute_difference_as_percent_of_the_mean_size": 2.3, "mean_absolute_difference_in_changes_between_members_as_percent_of_their_mean_size": 25.0}, "PBE0-D3(BJ) against r²SCAN+rVV10": {"on_each_member's_sign": {"agree": 2, "disagree": 0}, "on_each_pair's_order": {"agree": 1, "disagree": 0}, "mean_difference": -0.01, "mean_absolute_difference_as_percent_of_the_mean_size": 1.9, "mean_absolute_difference_in_changes_between_members_as_percent_of_their_mean_size": 31.3}}}, {"quantity": "the barrier at the bond with the lowest top, in eV", "methods_and_checks": ["Plane-wave PAW DFT in VASP 6.6.1, at Γ, in periodic amorphous cells with no surface, which a learned potential quenched or annealed and DFT relaxed. The learned potential PET-MAD searched the bonds, and r²SCAN+rVV10 repeated a few. The other methods are single points at its structures. A molecule H–Y splits across a bond M–X, to give M–Y and X–H. It reacts, with no second one to help it, and energies have no zero-point term. A top is a path's highest saddle, and its barrier counts from the lowest minimum found before it, inside the film. A lowest value is among the few bonds that DFT repeated, and a typical one is a mean over about three near the potential's median. Energies over the free gas include the strain of making room in a cell of fixed volume, which a surface would spare, and which can outweigh the bonds' own energies in a dense film or for a large molecule. At a metal, Y usually ends among several cations, of which M is only one and needn't be the nearest, so a film's different bonds can give much the same products. In a silicate X may have no second Si, so that the reaction there cuts no bridge between two Si. These reactions missed our thin check against measurements: the lowest energies of reaction were about 1.1 eV (530%) too low, the measured ones lay between our lowest and typical ones, and one of three orders was wrong. In small molecules all four functionals put such tops about 0.2 eV (15%) under CCSD(T)'s, so their agreement doesn't bound the error. A typical value is also unsure by about 0.2 eV (11 to 27%), from the choice of bonds. In films with a metal, a harder search moved values by up to 0.4 eV (about half their size), and a large molecule's typical ones by far more."], "members": [{"member": "Si–CH₃", "r²SCAN+rVV10": 2.84, "r²SCAN": 2.85, "rev-vdW-DF2": 2.83, "PBE0-D3(BJ)": 2.9}, {"member": "Si–O", "r²SCAN+rVV10": 2.55, "r²SCAN": 2.56, "rev-vdW-DF2": 2.47, "PBE0-D3(BJ)": 2.51}], "agreement": {"margin": 0.1, "all methods": {"on_each_member's_sign": {"agree": 2, "disagree": 0}, "on_each_pair's_order": {"agree": 1, "disagree": 0}}, "r²SCAN against r²SCAN+rVV10": {"on_each_member's_sign": {"agree": 2, "disagree": 0}, "on_each_pair's_order": {"agree": 1, "disagree": 0}, "mean_difference": 0.01, "mean_absolute_difference_as_percent_of_the_mean_size": 0.4, "mean_absolute_difference_in_changes_between_members_as_percent_of_their_mean_size": 0.0}, "rev-vdW-DF2 against r²SCAN+rVV10": {"on_each_member's_sign": {"agree": 2, "disagree": 0}, "on_each_pair's_order": {"agree": 1, "disagree": 0}, "mean_difference": -0.045, "mean_absolute_difference_as_percent_of_the_mean_size": 1.7, "mean_absolute_difference_in_changes_between_members_as_percent_of_their_mean_size": 24.1}, "PBE0-D3(BJ) against r²SCAN+rVV10": {"on_each_member's_sign": {"agree": 2, "disagree": 0}, "on_each_pair's_order": {"agree": 1, "disagree": 0}, "mean_difference": 0.01, "mean_absolute_difference_as_percent_of_the_mean_size": 1.9, "mean_absolute_difference_in_changes_between_members_as_percent_of_their_mean_size": 34.5}}}, {"quantity": "the lowest energy of reaction, in eV", "methods_and_checks": ["Plane-wave PAW DFT in VASP 6.6.1, at Γ, in periodic amorphous cells with no surface, which a learned potential quenched or annealed and DFT relaxed. The learned potential PET-MAD searched the bonds, and r²SCAN+rVV10 repeated a few. The other methods are single points at its structures. A molecule H–Y splits across a bond M–X, to give M–Y and X–H. It reacts, with no second one to help it, and energies have no zero-point term. A top is a path's highest saddle, and its barrier counts from the lowest minimum found before it, inside the film. A lowest value is among the few bonds that DFT repeated, and a typical one is a mean over about three near the potential's median. Energies over the free gas include the strain of making room in a cell of fixed volume, which a surface would spare, and which can outweigh the bonds' own energies in a dense film or for a large molecule. At a metal, Y usually ends among several cations, of which M is only one and needn't be the nearest, so a film's different bonds can give much the same products. In a silicate X may have no second Si, so that the reaction there cuts no bridge between two Si. These reactions missed our thin check against measurements: the lowest energies of reaction were about 1.1 eV (530%) too low, the measured ones lay between our lowest and typical ones, and one of three orders was wrong. In small molecules all four functionals put such tops about 0.2 eV (15%) under CCSD(T)'s, so their agreement doesn't bound the error. A typical value is also unsure by about 0.2 eV (11 to 27%), from the choice of bonds. In films with a metal, a harder search moved values by up to 0.4 eV (about half their size), and a large molecule's typical ones by far more."], "members": [{"member": "Si–CH₃", "r²SCAN+rVV10": -0.13, "r²SCAN": -0.3, "rev-vdW-DF2": -0.15, "PBE0-D3(BJ)": -0.16}, {"member": "Si–O", "r²SCAN+rVV10": 0.81, "r²SCAN": 0.88, "rev-vdW-DF2": 0.71, "PBE0-D3(BJ)": 0.71}], "agreement": {"margin": 0.1, "all methods": {"on_each_member's_sign": {"agree": 2, "disagree": 0}, "on_each_pair's_order": {"agree": 1, "disagree": 0}}, "r²SCAN against r²SCAN+rVV10": {"on_each_member's_sign": {"agree": 2, "disagree": 0}, "on_each_pair's_order": {"agree": 1, "disagree": 0}, "mean_difference": -0.05, "mean_absolute_difference_as_percent_of_the_mean_size": 25.5, "mean_absolute_difference_in_changes_between_members_as_percent_of_their_mean_size": 25.5}, "rev-vdW-DF2 against r²SCAN+rVV10": {"on_each_member's_sign": {"agree": 2, "disagree": 0}, "on_each_pair's_order": {"agree": 1, "disagree": 0}, "mean_difference": -0.06, "mean_absolute_difference_as_percent_of_the_mean_size": 12.8, "mean_absolute_difference_in_changes_between_members_as_percent_of_their_mean_size": 8.5}, "PBE0-D3(BJ) against r²SCAN+rVV10": {"on_each_member's_sign": {"agree": 2, "disagree": 0}, "on_each_pair's_order": {"agree": 1, "disagree": 0}, "mean_difference": -0.065, "mean_absolute_difference_as_percent_of_the_mean_size": 13.8, "mean_absolute_difference_in_changes_between_members_as_percent_of_their_mean_size": 7.4}}}, {"quantity": "a typical top over the free gas, in eV", "methods_and_checks": ["Plane-wave PAW DFT in VASP 6.6.1, at Γ, in periodic amorphous cells with no surface, which a learned potential quenched or annealed and DFT relaxed. The learned potential PET-MAD searched the bonds, and r²SCAN+rVV10 repeated a few. The other methods are single points at its structures. A molecule H–Y splits across a bond M–X, to give M–Y and X–H. It reacts, with no second one to help it, and energies have no zero-point term. A top is a path's highest saddle, and its barrier counts from the lowest minimum found before it, inside the film. A lowest value is among the few bonds that DFT repeated, and a typical one is a mean over about three near the potential's median. Energies over the free gas include the strain of making room in a cell of fixed volume, which a surface would spare, and which can outweigh the bonds' own energies in a dense film or for a large molecule. At a metal, Y usually ends among several cations, of which M is only one and needn't be the nearest, so a film's different bonds can give much the same products. In a silicate X may have no second Si, so that the reaction there cuts no bridge between two Si. These reactions missed our thin check against measurements: the lowest energies of reaction were about 1.1 eV (530%) too low, the measured ones lay between our lowest and typical ones, and one of three orders was wrong. In small molecules all four functionals put such tops about 0.2 eV (15%) under CCSD(T)'s, so their agreement doesn't bound the error. A typical value is also unsure by about 0.2 eV (11 to 27%), from the choice of bonds. In films with a metal, a harder search moved values by up to 0.4 eV (about half their size), and a large molecule's typical ones by far more."], "members": [{"member": "Si–CH₃", "note": "It's over 3 bonds.", "r²SCAN+rVV10": 3.01, "r²SCAN": 3.1, "rev-vdW-DF2": 3.03, "PBE0-D3(BJ)": 3.04}, {"member": "Si–O", "note": "It's over 3 bonds.", "r²SCAN+rVV10": 2.68, "r²SCAN": 2.77, "rev-vdW-DF2": 2.6, "PBE0-D3(BJ)": 2.65}], "agreement": {"margin": 0.1, "all methods": {"on_each_member's_sign": {"agree": 2, "disagree": 0}, "on_each_pair's_order": {"agree": 1, "disagree": 0}}, "r²SCAN against r²SCAN+rVV10": {"on_each_member's_sign": {"agree": 2, "disagree": 0}, "on_each_pair's_order": {"agree": 1, "disagree": 0}, "mean_difference": 0.09, "mean_absolute_difference_as_percent_of_the_mean_size": 3.2, "mean_absolute_difference_in_changes_between_members_as_percent_of_their_mean_size": 0.0}, "rev-vdW-DF2 against r²SCAN+rVV10": {"on_each_member's_sign": {"agree": 2, "disagree": 0}, "on_each_pair's_order": {"agree": 1, "disagree": 0}, "mean_difference": -0.03, "mean_absolute_difference_as_percent_of_the_mean_size": 1.8, "mean_absolute_difference_in_changes_between_members_as_percent_of_their_mean_size": 30.3}, "PBE0-D3(BJ) against r²SCAN+rVV10": {"on_each_member's_sign": {"agree": 2, "disagree": 0}, "on_each_pair's_order": {"agree": 1, "disagree": 0}, "mean_difference": 0.0, "mean_absolute_difference_as_percent_of_the_mean_size": 1.1, "mean_absolute_difference_in_changes_between_members_as_percent_of_their_mean_size": 18.2}}}, {"quantity": "a typical barrier, in eV", "methods_and_checks": ["Plane-wave PAW DFT in VASP 6.6.1, at Γ, in periodic amorphous cells with no surface, which a learned potential quenched or annealed and DFT relaxed. The learned potential PET-MAD searched the bonds, and r²SCAN+rVV10 repeated a few. The other methods are single points at its structures. A molecule H–Y splits across a bond M–X, to give M–Y and X–H. It reacts, with no second one to help it, and energies have no zero-point term. A top is a path's highest saddle, and its barrier counts from the lowest minimum found before it, inside the film. A lowest value is among the few bonds that DFT repeated, and a typical one is a mean over about three near the potential's median. Energies over the free gas include the strain of making room in a cell of fixed volume, which a surface would spare, and which can outweigh the bonds' own energies in a dense film or for a large molecule. At a metal, Y usually ends among several cations, of which M is only one and needn't be the nearest, so a film's different bonds can give much the same products. In a silicate X may have no second Si, so that the reaction there cuts no bridge between two Si. These reactions missed our thin check against measurements: the lowest energies of reaction were about 1.1 eV (530%) too low, the measured ones lay between our lowest and typical ones, and one of three orders was wrong. In small molecules all four functionals put such tops about 0.2 eV (15%) under CCSD(T)'s, so their agreement doesn't bound the error. A typical value is also unsure by about 0.2 eV (11 to 27%), from the choice of bonds. In films with a metal, a harder search moved values by up to 0.4 eV (about half their size), and a large molecule's typical ones by far more."], "members": [{"member": "Si–CH₃", "note": "It's over 3 bonds.", "r²SCAN+rVV10": 3.05, "r²SCAN": 3.05, "rev-vdW-DF2": 3.06, "PBE0-D3(BJ)": 3.09}, {"member": "Si–O", "note": "It's over 3 bonds.", "r²SCAN+rVV10": 2.62, "r²SCAN": 2.63, "rev-vdW-DF2": 2.53, "PBE0-D3(BJ)": 2.61}], "agreement": {"margin": 0.1, "all methods": {"on_each_member's_sign": {"agree": 2, "disagree": 0}, "on_each_pair's_order": {"agree": 1, "disagree": 0}}, "r²SCAN against r²SCAN+rVV10": {"on_each_member's_sign": {"agree": 2, "disagree": 0}, "on_each_pair's_order": {"agree": 1, "disagree": 0}, "mean_difference": 0.005, "mean_absolute_difference_as_percent_of_the_mean_size": 0.2, "mean_absolute_difference_in_changes_between_members_as_percent_of_their_mean_size": 2.3}, "rev-vdW-DF2 against r²SCAN+rVV10": {"on_each_member's_sign": {"agree": 2, "disagree": 0}, "on_each_pair's_order": {"agree": 1, "disagree": 0}, "mean_difference": -0.04, "mean_absolute_difference_as_percent_of_the_mean_size": 1.8, "mean_absolute_difference_in_changes_between_members_as_percent_of_their_mean_size": 23.3}, "PBE0-D3(BJ) against r²SCAN+rVV10": {"on_each_member's_sign": {"agree": 2, "disagree": 0}, "on_each_pair's_order": {"agree": 1, "disagree": 0}, "mean_difference": 0.015, "mean_absolute_difference_as_percent_of_the_mean_size": 0.9, "mean_absolute_difference_in_changes_between_members_as_percent_of_their_mean_size": 11.6}}}, {"quantity": "a typical energy of reaction, in eV", "methods_and_checks": ["Plane-wave PAW DFT in VASP 6.6.1, at Γ, in periodic amorphous cells with no surface, which a learned potential quenched or annealed and DFT relaxed. The learned potential PET-MAD searched the bonds, and r²SCAN+rVV10 repeated a few. The other methods are single points at its structures. A molecule H–Y splits across a bond M–X, to give M–Y and X–H. It reacts, with no second one to help it, and energies have no zero-point term. A top is a path's highest saddle, and its barrier counts from the lowest minimum found before it, inside the film. A lowest value is among the few bonds that DFT repeated, and a typical one is a mean over about three near the potential's median. Energies over the free gas include the strain of making room in a cell of fixed volume, which a surface would spare, and which can outweigh the bonds' own energies in a dense film or for a large molecule. At a metal, Y usually ends among several cations, of which M is only one and needn't be the nearest, so a film's different bonds can give much the same products. In a silicate X may have no second Si, so that the reaction there cuts no bridge between two Si. These reactions missed our thin check against measurements: the lowest energies of reaction were about 1.1 eV (530%) too low, the measured ones lay between our lowest and typical ones, and one of three orders was wrong. In small molecules all four functionals put such tops about 0.2 eV (15%) under CCSD(T)'s, so their agreement doesn't bound the error. A typical value is also unsure by about 0.2 eV (11 to 27%), from the choice of bonds. In films with a metal, a harder search moved values by up to 0.4 eV (about half their size), and a large molecule's typical ones by far more."], "members": [{"member": "Si–CH₃", "note": "It's over 3 bonds.", "r²SCAN+rVV10": -0.03, "r²SCAN": -0.19, "rev-vdW-DF2": -0.03, "PBE0-D3(BJ)": -0.07}, {"member": "Si–O", "note": "It's over 3 bonds.", "r²SCAN+rVV10": 1.22, "r²SCAN": 1.3, "rev-vdW-DF2": 1.19, "PBE0-D3(BJ)": 1.13}], "agreement": {"margin": 0.1, "all methods": {"on_each_member's_sign": {"agree": 1, "disagree": 0, "too_close_to_tell": 1}, "on_each_pair's_order": {"agree": 1, "disagree": 0}}, "r²SCAN against r²SCAN+rVV10": {"on_each_member's_sign": {"agree": 1, "disagree": 0, "too_close_to_tell": 1}, "on_each_pair's_order": {"agree": 1, "disagree": 0}, "mean_difference": -0.04, "mean_absolute_difference_as_percent_of_the_mean_size": 19.2, "mean_absolute_difference_in_changes_between_members_as_percent_of_their_mean_size": 19.2}, "rev-vdW-DF2 against r²SCAN+rVV10": {"on_each_member's_sign": {"agree": 1, "disagree": 0, "too_close_to_tell": 1}, "on_each_pair's_order": {"agree": 1, "disagree": 0}, "mean_difference": -0.015, "mean_absolute_difference_as_percent_of_the_mean_size": 2.4, "mean_absolute_difference_in_changes_between_members_as_percent_of_their_mean_size": 2.4}, "PBE0-D3(BJ) against r²SCAN+rVV10": {"on_each_member's_sign": {"agree": 1, "disagree": 0, "too_close_to_tell": 1}, "on_each_pair's_order": {"agree": 1, "disagree": 0}, "mean_difference": -0.065, "mean_absolute_difference_as_percent_of_the_mean_size": 10.4, "mean_absolute_difference_in_changes_between_members_as_percent_of_their_mean_size": 4.0}}}]}